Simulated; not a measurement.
{"material": "Si₀.₆₈₇₅Ge₀.₃₁₂₅/Si₀.₃₇₅Ge₀.₆₂₅ on Si₀.₇₅Ge₀.₂₅(001)", "family": "junctions of silicon, germanium and tin", "design": {"substrate": "Si0.75Ge0.25", "face": "001", "first": "Si0.6875Ge0.3125", "second": "Si0.375Ge0.625"}, "junction": "Si₀.₆₈₇₅Ge₀.₃₁₂₅/Si₀.₃₇₅Ge₀.₆₂₅ on Si₀.₇₅Ge₀.₂₅(001)", "substrate": "Si0.75Ge0.25", "face": "001", "method": "VASP. Each layer is strained to the substrate's lattice and relaxed in r²SCAN+rVV10. Its band edges are HSE06's, plus the shift that spin–orbit coupling gives the valence edge in r²SCAN. A superlattice of the two, relaxed in r²SCAN, lines them up. An alloy's conduction edge is the centre of its lowest unfolded valley. Its valence edge comes from the centre of its cell's three top levels, split again by the standard three-band formula, with its parents' calculated splitting under this strain and the cell's own strength of spin–orbit coupling.", "check_against_measurements": {"summary": "Against 19 measured junctions on (001), the barrier for holes missed by 0.10 eV on average, which passed narrowly. Most were measured by only one laboratory each, 17 have pure silicon as one side, and only three differ in tin, by up to 10%. The four barriers for electrons all join silicon to alloys with at most 35% germanium, so those in germanium-rich or tin alloys are unchecked, as are junctions of germanium with its tin alloys, the (110) face and the gaps.", "properties": {"barrier for holes": {"bar": "met", "least_change_taken_as_resolved": "0.2 eV"}, "barrier for electrons": {"bar": "missed, with only four measured junctions against the six needed, though those were 0.05 eV off on average", "least_change_taken_as_resolved": "0.2 eV"}}}, "limits": "The atoms are at rest and the interfaces abrupt. Each layer is taken as coherent and uniform, whether or not it could be grown so. This method's gaps are mostly too small, by up to about 0.3 eV in cubic III–V compounds, 0.5 in cubic II–VI ones and 0.9 in ZnO, so it can close a narrow gap that is really open. Against the centre of the top levels in cells of 256 atoms, in r²SCAN without spin–orbit coupling, an alloy's valence edge was mostly within 0.04 eV, but up to 0.12 too low in alloys of very unlike anions, whose highest, partly localised level lay up to 0.18 above it. The small cell also mixes the valleys, so the conduction edge can lie 0.3 eV above the cell's lowest level, and is then uncertain by about 0.1.", "definition": "A barrier is the step in energy that a carrier meets in passing from the first layer into the second, as the mean of the superlattice's two interfaces. For electrons it is the second layer's conduction edge less the first's, and for holes the first layer's valence edge less the second's.", "barriers_eV": {"HSE06": {"electrons": 0.13, "holes": -0.301}, "HSE06 with spin–orbit coupling": {"electrons": 0.13, "holes": -0.326}}, "alignment_as_calculated": "of type II, with electrons in the first layer and holes in the second, whose edges lie 0.68 eV apart, though its smaller barrier is near enough to zero for the method's error to change the type", "first_layer": {"material": "Si0.6875Ge0.3125", "cell": "one special quasirandom structure of 32 atoms", "unstrained_a_by_Vegards_law_A": 5.5, "mean_strain_in_plane_percent": -0.25, "strain_along_growth_axis_percent": -0.05, "mean_tensile_stress_in_plane_GPa": -0.2, "mean_bond_lengths_A": {"Ge–Ge": 2.427, "Si–Ge": 2.391, "Si–Si": 2.355}, "band_gap_eV": {"HSE06": 1.054, "HSE06 with spin–orbit coupling": 1.009}, "HSE06_valleys_above_conduction_edge_eV": {"Δ": [0.01, 0.01, 0.0], "X": [0.11, 0.1, 0.1], "L": [0.69, 0.71, 0.71, 0.7], "Γ": [2.05]}, "splitting_of_top_two_valence_bands_from_its_parents_under_this_strain_eV": 0.022, "small_cells_own_highest_level_above_the_valence_edge_eV": -0.0, "structure_before_relaxing": {"cell_A": [[7.758, 0.0, 0.0], [0.0, 7.758, 0.0], [0.0, 0.0, 11.026]], "symbols": ["Si", "Si", "Ge", "Si", "Ge", "Si", "Si", "Si", "Si", "Si", "Si", "Si", "Si", "Ge", "Si", "Si", "Ge", "Si", "Ge", "Si", "Si", "Si", "Si", "Si", "Si", "Ge", "Ge", "Ge", "Ge", "Ge", "Si", "Si"], "positions_A": [[0.0, 0.0, 0.689], [1.94, 0.0, 2.067], [1.94, 1.94, 3.446], [0.0, 1.94, 4.824], [0.0, 0.0, 6.202], [1.94, 0.0, 7.581], [1.94, 1.94, 8.959], [0.0, 1.94, 10.337], [0.0, 3.879, 0.689], [1.94, 3.879, 2.067], [1.94, 5.819, 3.446], [0.0, 5.819, 4.824], [0.0, 3.879, 6.202], [1.94, 3.879, 7.581], [1.94, 5.819, 8.959], [0.0, 5.819, 10.337], [3.879, 0.0, 0.689], [5.819, 0.0, 2.067], [5.819, 1.94, 3.446], [3.879, 1.94, 4.824], [3.879, 0.0, 6.202], [5.819, 0.0, 7.581], [5.819, 1.94, 8.959], [3.879, 1.94, 10.337], [3.879, 3.879, 0.689], [5.819, 3.879, 2.067], [5.819, 5.819, 3.446], [3.879, 5.819, 4.824], [3.879, 3.879, 6.202], [5.819, 3.879, 7.581], [5.819, 5.819, 8.959], [3.879, 5.819, 10.337]]}, "structure_after_relaxing": {"cell_A": [[7.758, 0.0, 0.0], [0.0, 7.758, 0.0], [0.0, 0.0, 10.995]], "symbols": ["Si", "Si", "Ge", "Si", "Ge", "Si", "Si", "Si", "Si", "Si", "Si", "Si", "Si", "Ge", "Si", "Si", "Ge", "Si", "Ge", "Si", "Si", "Si", "Si", "Si", "Si", "Ge", "Ge", "Ge", "Ge", "Ge", "Si", "Si"], "positions_A": [[0.004, 0.001, 0.677], [1.908, -0.02, 2.052], [1.936, 1.939, 3.425], [0.005, 1.955, 4.83], [0.007, -0.003, 6.208], [1.96, 0.004, 7.595], [1.933, 1.915, 8.959], [0.007, 1.926, 10.313], [0.027, 3.879, 0.646], [1.938, 3.899, 2.03], [1.911, 5.819, 3.403], [0.029, 5.802, 4.81], [0.005, 3.882, 6.16], [1.907, 3.876, 7.59], [1.937, 5.844, 8.953], [0.003, 5.833, 10.308], [3.875, -0.004, 0.684], [5.85, 0.004, 2.032], [5.823, 1.913, 3.449], [3.874, 1.904, 4.825], [3.872, 0.021, 6.228], [5.799, 0.001, 7.591], [5.825, 1.92, 8.964], [3.872, 1.956, 10.294], [3.85, 3.883, 0.65], [5.818, 3.874, 2.008], [5.849, 5.843, 3.424], [3.85, 5.857, 4.803], [3.876, 3.858, 6.178], [5.853, 3.88, 7.584], [5.822, 5.84, 8.958], [3.876, 5.802, 10.288]]}}, "second_layer": {"material": "Si0.375Ge0.625", "cell": "one special quasirandom structure of 32 atoms", "unstrained_a_by_Vegards_law_A": 5.568, "mean_strain_in_plane_percent": -1.47, "strain_along_growth_axis_percent": 0.82, "mean_tensile_stress_in_plane_GPa": -2.2, "mean_bond_lengths_A": {"Ge–Ge": 2.424, "Si–Ge": 2.383, "Si–Si": 2.351}, "band_gap_eV": {"HSE06": 0.883, "HSE06 with spin–orbit coupling": 0.814}, "HSE06_valleys_above_conduction_edge_eV": {"Δ": [0.0, 0.0, 0.18], "X": [0.13, 0.12, 0.27], "L": [0.41, 0.38, 0.41, 0.42], "Γ": [1.35]}, "splitting_of_top_two_valence_bands_from_its_parents_under_this_strain_eV": 0.09, "small_cells_own_highest_level_above_the_valence_edge_eV": -0.001, "structure_before_relaxing": {"cell_A": [[7.758, 0.0, 0.0], [0.0, 7.758, 0.0], [0.0, 0.0, 11.292]], "symbols": ["Si", "Ge", "Ge", "Ge", "Ge", "Ge", "Si", "Ge", "Si", "Ge", "Si", "Ge", "Ge", "Ge", "Ge", "Ge", "Si", "Si", "Si", "Ge", "Ge", "Ge", "Ge", "Si", "Si", "Ge", "Ge", "Si", "Ge", "Si", "Ge", "Si"], "positions_A": [[0.0, 0.0, 0.706], [1.94, 0.0, 2.117], [1.94, 1.94, 3.529], [0.0, 1.94, 4.94], [0.0, 0.0, 6.352], [1.94, 0.0, 7.764], [1.94, 1.94, 9.175], [0.0, 1.94, 10.587], [0.0, 3.879, 0.706], [1.94, 3.879, 2.117], [1.94, 5.819, 3.529], [0.0, 5.819, 4.94], [0.0, 3.879, 6.352], [1.94, 3.879, 7.764], [1.94, 5.819, 9.175], [0.0, 5.819, 10.587], [3.879, 0.0, 0.706], [5.819, 0.0, 2.117], [5.819, 1.94, 3.529], [3.879, 1.94, 4.94], [3.879, 0.0, 6.352], [5.819, 0.0, 7.764], [5.819, 1.94, 9.175], [3.879, 1.94, 10.587], [3.879, 3.879, 0.706], [5.819, 3.879, 2.117], [5.819, 5.819, 3.529], [3.879, 5.819, 4.94], [3.879, 3.879, 6.352], [5.819, 3.879, 7.764], [5.819, 5.819, 9.175], [3.879, 5.819, 10.587]]}, "structure_after_relaxing": {"cell_A": [[7.758, 0.0, 0.0], [0.0, 7.758, 0.0], [0.0, 0.0, 11.227]], "symbols": ["Si", "Ge", "Ge", "Ge", "Ge", "Ge", "Si", "Ge", "Si", "Ge", "Si", "Ge", "Ge", "Ge", "Ge", "Ge", "Si", "Si", "Si", "Ge", "Ge", "Ge", "Ge", "Si", "Si", "Ge", "Ge", "Si", "Ge", "Si", "Ge", "Si"], "positions_A": [[-0.025, 0.002, 0.729], [1.95, -0.031, 2.078], [1.943, 1.944, 3.484], [-0.035, 1.941, 4.878], [0.005, 0.003, 6.32], [1.952, 0.028, 7.754], [1.969, 1.937, 9.169], [0.022, 1.939, 10.553], [0.003, 3.879, 0.713], [1.951, 3.911, 2.075], [1.968, 5.814, 3.505], [0.023, 5.816, 4.884], [-0.026, 3.876, 6.339], [1.951, 3.853, 7.754], [1.966, 5.823, 9.174], [-0.012, 5.82, 10.576], [3.904, 0.004, 0.683], [5.808, 0.023, 2.073], [5.814, 1.915, 3.456], [3.913, 1.941, 4.877], [3.874, -0.024, 6.285], [5.807, -0.008, 7.73], [5.788, 1.966, 9.139], [3.859, 1.94, 10.552], [3.877, 3.876, 0.666], [5.808, 3.853, 2.071], [5.79, 5.843, 3.479], [3.858, 5.816, 4.883], [3.905, 3.902, 6.305], [5.807, 3.886, 7.73], [5.792, 5.792, 9.145], [3.891, 5.82, 10.574]]}}, "superlattice_before_relaxing": {"cell_A": [[7.758, 0.0, 0.0], [0.0, 7.758, 0.0], [0.0, 0.0, 33.333]], "symbols": ["Si", "Si", "Ge", "Si", "Ge", "Si", "Si", "Si", "Si", "Si", "Si", "Si", "Si", "Ge", "Si", "Si", "Ge", "Si", "Ge", "Si", "Si", "Si", "Si", "Si", "Si", "Ge", "Ge", "Ge", "Ge", "Ge", "Si", "Si", "Si", "Si", "Ge", "Si", "Si", "Si", "Si", "Si", "Ge", "Si", "Ge", "Si", "Si", "Ge", "Ge", "Ge", "Si", "Ge", "Ge", "Ge", "Ge", "Ge", "Si", "Ge", "Si", "Ge", "Si", "Ge", "Ge", "Ge", "Ge", "Ge", "Si", "Si", "Si", "Ge", "Ge", "Ge", "Ge", "Si", "Si", "Ge", "Ge", "Si", "Ge", "Si", "Ge", "Si", "Si", "Ge", "Ge", "Ge", "Si", "Ge", "Si", "Ge", "Si", "Si", "Si", "Ge", "Si", "Ge", "Ge", "Si"], "positions_A": [[0.004, 0.001, 0.677], [1.908, 7.738, 2.052], [1.936, 1.939, 3.425], [0.005, 1.955, 4.83], [0.007, 7.755, 6.208], [1.96, 0.004, 7.595], [1.933, 1.915, 8.959], [0.007, 1.926, 10.313], [0.027, 3.879, 0.646], [1.938, 3.899, 2.03], [1.911, 5.819, 3.403], [0.029, 5.802, 4.81], [0.005, 3.882, 6.16], [1.907, 3.876, 7.59], [1.937, 5.844, 8.953], [0.003, 5.833, 10.308], [3.875, 7.754, 0.684], [5.85, 0.004, 2.032], [5.823, 1.913, 3.449], [3.874, 1.904, 4.825], [3.872, 0.021, 6.228], [5.799, 0.001, 7.591], [5.825, 1.92, 8.964], [3.872, 1.956, 10.294], [3.85, 3.883, 0.65], [5.818, 3.874, 2.008], [5.849, 5.843, 3.424], [3.85, 5.857, 4.803], [3.876, 3.858, 6.178], [5.853, 3.88, 7.584], [5.822, 5.84, 8.958], [3.876, 5.802, 10.288], [0.004, 0.001, 11.672], [1.908, 7.738, 13.047], [1.936, 1.939, 14.42], [0.005, 1.955, 15.825], [0.027, 3.879, 11.641], [1.938, 3.899, 13.025], [1.911, 5.819, 14.398], [0.029, 5.802, 15.805], [3.875, 7.754, 11.679], [5.85, 0.004, 13.027], [5.823, 1.913, 14.444], [3.874, 1.904, 15.82], [3.85, 3.883, 11.645], [5.818, 3.874, 13.003], [5.849, 5.843, 14.419], [3.85, 5.857, 15.798], [7.734, 0.002, 17.222], [1.95, 7.728, 18.57], [1.943, 1.944, 19.976], [7.723, 1.941, 21.37], [0.005, 0.003, 22.813], [1.952, 0.028, 24.247], [1.969, 1.937, 25.661], [0.022, 1.939, 27.046], [0.003, 3.879, 17.205], [1.951, 3.911, 18.568], [1.968, 5.814, 19.997], [0.023, 5.816, 21.377], [7.733, 3.876, 22.832], [1.951, 3.853, 24.247], [1.966, 5.823, 25.667], [7.746, 5.82, 27.069], [3.904, 0.004, 17.175], [5.808, 0.023, 18.565], [5.814, 1.915, 19.949], [3.913, 1.941, 21.37], [3.874, 7.735, 22.777], [5.807, 7.751, 24.222], [5.788, 1.966, 25.631], [3.859, 1.94, 27.045], [3.877, 3.876, 17.159], [5.808, 3.853, 18.563], [5.79, 5.843, 19.972], [3.858, 5.816, 21.375], [3.905, 3.902, 22.797], [5.807, 3.886, 24.223], [5.792, 5.792, 25.638], [3.891, 5.82, 27.066], [7.734, 0.002, 28.449], [1.95, 7.728, 29.798], [1.943, 1.944, 31.203], [7.723, 1.941, 32.597], [0.003, 3.879, 28.432], [1.951, 3.911, 29.795], [1.968, 5.814, 31.224], [0.023, 5.816, 32.604], [3.904, 0.004, 28.402], [5.808, 0.023, 29.792], [5.814, 1.915, 31.176], [3.913, 1.941, 32.597], [3.877, 3.876, 28.386], [5.808, 3.853, 29.79], [5.79, 5.843, 31.199], [3.858, 5.816, 32.603]]}, "superlattice_after_relaxing": {"cell_A": [[7.758, 0.0, 0.0], [0.0, 7.758, 0.0], [0.0, 0.0, 33.333]], "symbols": ["Si", "Si", "Ge", "Si", "Ge", "Si", "Si", "Si", "Si", "Si", "Si", "Si", "Si", "Ge", "Si", "Si", "Ge", "Si", "Ge", "Si", "Si", "Si", "Si", "Si", "Si", "Ge", "Ge", "Ge", "Ge", "Ge", "Si", "Si", "Si", "Si", "Ge", "Si", "Si", "Si", "Si", "Si", "Ge", "Si", "Ge", "Si", "Si", "Ge", "Ge", "Ge", "Si", "Ge", "Ge", "Ge", "Ge", "Ge", "Si", "Ge", "Si", "Ge", "Si", "Ge", "Ge", "Ge", "Ge", "Ge", "Si", "Si", "Si", "Ge", "Ge", "Ge", "Ge", "Si", "Si", "Ge", "Ge", "Si", "Ge", "Si", "Ge", "Si", "Si", "Ge", "Ge", "Ge", "Si", "Ge", "Si", "Ge", "Si", "Si", "Si", "Ge", "Si", "Ge", "Ge", "Si"], "positions_A": [[0.003, -0.001, 0.68], [1.905, 7.738, 2.052], [1.939, 1.938, 3.428], [0.002, 1.956, 4.828], [0.007, 7.758, 6.213], [1.96, 0.006, 7.601], [1.933, 1.914, 8.964], [0.009, 1.924, 10.317], [0.022, 3.877, 0.665], [1.94, 3.898, 2.03], [1.907, 5.818, 3.405], [0.032, 5.802, 4.819], [0.005, 3.88, 6.164], [1.906, 3.875, 7.596], [1.936, 5.846, 8.958], [0.004, 5.837, 10.312], [3.873, 7.723, 0.688], [5.85, -0.008, 2.032], [5.818, 1.91, 3.443], [3.875, 1.902, 4.83], [3.871, 0.022, 6.235], [5.798, 0.002, 7.597], [5.825, 1.919, 8.97], [3.871, 1.958, 10.299], [3.852, 3.908, 0.648], [5.812, 3.885, 2.015], [5.851, 5.845, 3.44], [3.845, 5.859, 4.809], [3.876, 3.858, 6.183], [5.853, 3.88, 7.59], [5.822, 5.841, 8.963], [3.875, 5.802, 10.294], [0.005, 0.002, 11.683], [1.912, 7.738, 13.055], [1.934, 1.941, 14.427], [0.01, 1.938, 15.846], [0.031, 3.88, 11.637], [1.932, 3.901, 13.03], [1.912, 5.819, 14.407], [0.022, 5.822, 15.809], [3.875, 7.757, 11.682], [5.847, 0.009, 13.035], [5.827, 1.92, 14.454], [3.872, 1.934, 15.828], [3.848, 3.883, 11.653], [5.825, 3.872, 12.999], [5.851, 5.839, 14.412], [3.859, 5.828, 15.802], [7.748, -0.01, 17.178], [1.94, 7.731, 18.572], [1.933, 1.949, 19.971], [7.719, 1.942, 21.368], [0.006, 0.003, 22.809], [1.956, 0.028, 24.24], [1.971, 1.936, 25.658], [0.021, 1.938, 27.042], [0.006, 3.892, 17.155], [1.943, 3.908, 18.55], [1.965, 5.81, 19.986], [0.025, 5.815, 21.373], [7.731, 3.876, 22.83], [1.954, 3.851, 24.241], [1.968, 5.823, 25.665], [7.743, 5.819, 27.067], [3.893, 0.02, 17.193], [5.822, 0.016, 18.543], [5.827, 1.916, 19.923], [3.919, 1.941, 21.346], [3.875, 7.736, 22.763], [5.805, 7.75, 24.216], [5.786, 1.967, 25.626], [3.86, 1.94, 27.044], [3.878, 3.862, 17.159], [5.82, 3.864, 18.542], [5.795, 5.845, 19.962], [3.859, 5.815, 21.361], [3.907, 3.9, 22.784], [5.804, 3.887, 24.217], [5.789, 5.79, 25.634], [3.893, 5.818, 27.068], [7.728, 0.002, 28.449], [1.951, 7.726, 29.786], [1.943, 1.934, 31.197], [7.736, 1.933, 32.614], [0.002, 3.876, 28.431], [1.948, 3.909, 29.799], [1.964, 5.822, 31.22], [0.024, 5.822, 32.612], [3.909, 0.005, 28.401], [5.806, 0.027, 29.805], [5.813, 1.917, 31.199], [3.898, 1.952, 32.614], [3.876, 3.874, 28.39], [5.81, 3.846, 29.795], [5.79, 5.838, 31.2], [3.854, 5.803, 32.599]]}, "run_times": ["r²SCAN+rVV10 relaxation of a strained layer in VASP, 2 runs (32 atoms): 1,144 to 1,881 s each on 16 vCPUs (AMD EPYC).", "r²SCAN and HSE06 levels of a strained layer in VASP, 2 runs (32 atoms): 1,351 to 1,753 s each on 16 vCPUs (AMD EPYC).", "r²SCAN levels of a strained layer, without and with spin–orbit coupling, in VASP, 2 runs (32 atoms): 478 to 720 s each on 16 vCPUs (AMD EPYC).", "r²SCAN relaxation of the superlattice in VASP (96 atoms): 729 s on 60 vCPUs (AMD EPYC)."]}